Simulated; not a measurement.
{"formula": "BaSiO3", "space_group": "P2_12_12_1", "property": "core-level shift in X-ray photoemission", "of": {"line": "Si 2p", "reference": "silicon, in space group 227"}, "method": {"name": "r²SCAN without spin–orbit coupling, with a core electron taken out of one atom in a supercell of 80 atoms, and the valence electrons relaxed (ΔSCF). Our own script subtracts the reference crystal's result", "program": "VASP 6.6.1, with our DFT code and pydefect 0.10.1 for a charged supercell's images", "known_error": "In our tests on 16 lines of oxides with a gap, 11 shifts were 0.4 to 1.5 eV above the measured ones, by 1.1 on average, and the others, which were Ti's and those of the narrow-gap Bi₂O₂Se, were up to 0.8 below them."}, "notes": ["The hole leaves the supercell charged. The screening part includes a correction of +0.66 eV for its periodic images, with the electrons' permittivity of 2.8 that our DFT code gives in r²SCAN.", "Where Si is bonded to oxygen or fluorine, as here, its line is less sure than usual. In our tests on oxides, a second code's shifts differed from VASP's by 0.3 to 0.5 eV.", "Counted from the valence band's top, as the known error's measurements of such crystals are too, a shift tells as much of that top as of the atom's charge. Counted from the Fermi level, as most spectra are, the line would lie higher by up to that top's real distance from the conduction band. The top is r²SCAN's, whose error differs between kinds of state, so a small shift between two crystals with unlike tops may be the functional's.", "The reference is counted from its valence band's top, so the shift is higher than it would be from its Fermi level, by up to its gap. The reference's hole is corrected for its periodic images, and that is subtracted with it.", "A positive shift is a higher binding energy than the reference's. The initial-state part is from the level's depth in the ground state, and the screening part is positive where the hole is screened less well than in the reference. Satellites, vibrations and surfaces are left out.", "The level's depth is from the crystal's own cell, and the screening part from two runs of the supercell with the same settings, with the hole and without. There the hole's atom is a species of its own, and the others may have softer PAW files.", "The reference was calculated at its measured structure.", "The remaining notes are on the crystal's structure and ground state.", "A real form can lie above another if it is made at high pressure or temperature. DFT can also misrank two forms, as r²SCAN puts rutile above anatase, and hcp Co above bcc.", "The gap in r²SCAN is typically 20 to 30% too narrow, by our tests."], "structure": {"cell": {"a": 4.589, "b": 5.618, "c": 12.475}, "sites": [["Ba", "4a", 0.229, 0.1867, 0.1426], ["Si", "4a", 0.1759, 0.8004, 0.9266], ["O", "4a", 0.1771, 0.2794, 0.5434], ["O", "4a", 0.2408, 0.0762, 0.904], ["O", "4a", 0.2436, 0.6141, 0.8329]], "relaxed_in": "r²SCAN", "starting_structure": "a calculated one from the Materials Project"}, "values": {"binding_energy_from_the_valence_band_top_eV": 99.22, "binding_energy_shift_eV": 0.43, "initial_state_part_eV": -1.85, "screening_part_eV": 2.29, "counted_from": "the valence band's top", "reference_counted_from": "the valence band's top"}, "ground_state": {"method": "r²SCAN", "program": "our DFT code", "energy_above_hull_meV_per_atom": 15, "magnetic_order": "none"}, "notes_on_the_results": {"notes": ["The remaining notes are on the crystal's structure and ground state.", "The crystal lies 15 meV per atom above another structure of this formula, one from the Materials Project in space group C2/c."]}, "run_times": {"this_property": ["Our DFT code, r²SCAN DFPT permittivity and Born charges with their ground state (20 atoms, 32 k-points, further k-points of its own for the field's response): 21 s on 16 vCPUs (Intel Xeon).", "Our DFT code, r²SCAN DFPT permittivity and Born charges with their ground state (2 atoms, 9×9×9 k-mesh, 9×9×9 k-mesh for the density and further k-points of its own for the field's response): 3 s on 4 vCPUs (AMD EPYC).", "pydefect, image-charge correction, 2 runs: 2 s each on 4 vCPUs (AMD EPYC).", "Its runs, timed or not, include those on its reference."]}}